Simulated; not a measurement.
{"formula": "YPt4Sn12", "space_group": "Im-3", "property": "plasma frequency and Fermi velocity", "method": {"name": "r²SCAN", "program": "The DFT code and BoltzTraP2 26.3.1", "known_error": "In our tests on 28 metals, its plasma frequencies missed the measured ones by 13% in the median and were mostly too high, most of all in the magnets Fe and FeSn, at 1.7 and 2.6 times the measured."}, "notes": ["BoltzTraP2 interpolated the bands from 533 irreducible k-points. The sums over the Fermi surface are at 300 K, without spin–orbit coupling. The plasma frequency is Drude's, unscreened. All electrons are taken to have one mean free path λ, which isn't calculated. Correlations that make electrons heavier are left out.", "The remaining notes are on the crystal's structure and ground state.", "r²SCAN puts grey tin, the reference for Sn, about 0.1 eV per atom too far below white tin, the metal (against the real difference in Mehl et al., arXiv:2010.07168). So a metal's formation energy can be about 0.1 eV too high for each Sn atom, as our fit to measured intermetallics also finds, with a wide scatter. That changes its energy above the hull only where elemental Sn is a competing phase."], "values": {"plasma_frequency_eV": 3.32, "rms_fermi_velocity_1e5_m_per_s": 4.8, "resistivity_times_mean_free_path_1e-16_ohm_m2": 23.3}, "structure": {"cell": {"a": 9.438}, "sites": [["Y", "2a", 0, 0, 0], ["Pt", "8c", 0.25, 0.25, 0.25], ["Sn", "24g", 0, 0.1574, 0.3426]], "relaxed_in": "r²SCAN", "starting_structure": "a calculated one from the Alexandria database"}, "ground_state": {"method": "r²SCAN", "program": "dft", "energy_above_hull_meV_per_atom": 65, "magnetic_order": "none"}, "notes_on_the_results": {"notes": ["On their own k-mesh, these sums have 0.45 states per eV and atom at the Fermi level."]}, "run_times": {"this_property": ["r²SCAN single point with band energies, 9 runs (17 atoms, 5×5×5 k-mesh): from 11 s (bands at 83 k-points) to 2.1 min (bands at 533 k-points) on 16 vCPUs, summing to 5.5 min.", "BoltzTraP2, band interpolation and Boltzmann transport, 5 runs (17 atoms, 6 bands): from 4 s (18 irreducible k-points) to 7 s (533 irreducible k-points) on 4 vCPUs (AMD EPYC), summing to 26 s.", "Together these used 90 vCPU-minutes."]}}